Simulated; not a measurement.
{"formula": "Sr2NiRh2", "space_group": "Cmce", "property": "relaxed structure and formation energy", "method": {"name": "r²SCAN", "program": "dft", "known_error": "On magnetic metals in our tests, it missed measured formation enthalpies by 0.08 eV per atom and volumes by 2% on average. Its competing phases and elements may have used any of our builds. Put on one zero, their energies agreed within 0.13 meV per atom in nine of ten, but about one magnetic run in fifty ended in another state."}, "notes": ["A learned potential took the relaxation's first steps, and DFT finished it. No distortion of lower symmetry was looked for, except any that an order of spins or orbitals brings, so the crystal may be unstable against one.", "The hull is built from a list of measured and predicted phases of these elements, in the same method. Most of those were relaxed by a learned potential and then loosely by DFT, which in a few left the potential's cell as it was.", "In our tests the cohesive energies of 22 transition metals missed by 0.4 eV per atom on average, and a compound carries its elements' errors in proportion.", "The states at the Fermi level are averaged over about 0.1 eV.", "The formation energy is relative to fcc Sr (ferromagnetic in r²SCAN, unlike the real metal; the moments lower that metal by about 8 meV per Sr atom), ferromagnetic fcc Ni and fcc Rh.", "Our list of phases has no other structure of this formula, so none was compared.", "r²SCAN can give a metal moments that are too large, or that the real one lacks, and can choose the wrong order."], "caution": "Some of these results are doubtful; see the notes after them.", "structure": {"cell": {"a": 5.304, "b": 10.501, "c": 7.853}, "sites": [["Sr", "8f", 0, 0.157, 0.4066], ["Ni", "4a", 0, 0, 0], ["Rh", "8e", 0.25, 0.419, 0.25]], "relaxed_in": "r²SCAN", "before_relaxation": {"source": "a calculated one, made by putting other elements into a structure from the Materials Project or the Crystallography Open Database and relaxing it with the learned potential PET-OMat", "space_group": "Cmce", "cell": {"a": 5.332, "b": 10.451, "c": 7.921}, "sites": [["Sr", "8f", 0, 0.1576, 0.404], ["Ni", "4a", 0, 0, 0], ["Rh", "8e", 0.25, 0.4166, 0.25]]}}, "values": {"formation_energy_eV_per_atom": -0.2, "energy_above_hull_meV_per_atom": 11, "cohesive_energy_eV_per_atom": 4.02, "band_gap_eV": 0.0, "states_at_fermi_level_per_eV_per_atom": 0.5, "unenhanced_sommerfeld_coefficient_mJ_per_K2_per_mol_of_atoms": 1.17, "density_g_per_cm3": 6.68, "volume_Å3_per_atom": 21.87, "magnetic_order": "antiferromagnetic", "kind_of_order_is_decided_in_this_method": false, "net_moment_μB_per_formula_unit": 0.0, "dimensions_of_bonding": 3, "is_polar": false, "nearest_neighbours_Å": {"Ni–Rh": 2.52, "Sr–Rh": 3.08}, "neighbours": {"Sr": "6 Rh (2 at 3.08, 2 at 3.11 and 2 at 3.29 Å), 4 Ni (2 at 3.21, 1 at 3.59 and 1 at 3.68 Å) and 5 Sr (3 at 3.61 and 2 at 3.62 Å)", "Ni": "4 Rh at 2.52 Å and 8 Sr (4 at 3.21, 2 at 3.59 and 2 at 3.68 Å) [distorted icosahedron]", "Rh": "2 Ni at 2.52 Å, 2 Rh at 2.65 Å and 6 Sr (2 at 3.08, 2 at 3.11 and 2 at 3.29 Å)"}, "lowest_mixture_of_other_formulas": [{"formula": "Sr2NiRh", "space_group": "R3m", "share_of_atoms": 0.533, "formation_energy_eV_per_atom": -0.188, "structure_is_from": "Alexandria"}, {"formula": "SrRh2", "space_group": "Fd-3m", "share_of_atoms": 0.4, "formation_energy_eV_per_atom": -0.278, "structure_is_from": "the Materials Project"}, {"formula": "Ni", "share_of_atoms": 0.067}], "energy_above_that_mixture_meV_per_atom": 11}, "notes_on_the_results": {"notes": ["The magnetic order is undecided, since the lowest states are too close to rank with confidence."]}, "run_times": {"relaxation_and_ground_state": ["r²SCAN single point, 15 runs: from 7 s (10 atoms, 180 k-points, light settings) to 2.6 min (20 atoms, 90 k-points, spin-polarised, light settings) on 4 vCPUs, summing to 12 min.", "r²SCAN single point, 6 runs (spin-polarised): from 9 s to 37 s (both of those: 10 atoms, 180 k-points, light settings) on 16 vCPUs, summing to 1.8 min.", "r²SCAN relaxation (10 atoms, 192 k-points, spin-polarised, 5 steps): 31 s on 4 vCPUs (AMD EPYC 9R45).", "r²SCAN single point, 2 runs (10 atoms, 180 k-points, spin-polarised, light settings): 2.2 to 2.8 min each on 16 vCPUs (AMD EPYC).", "r²SCAN single point with band energies (20 atoms, 240 k-points, bands at 126 k-points, spin-polarised): 90 s on 16 vCPUs (Intel Xeon 6975P-C).", "Together these used 3.1 vCPU-hours."]}}